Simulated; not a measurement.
{"fragment": "Ni(CH2CHCH2)2", "formula": "NiC6H10", "face": "NiSi₂(111)", "about": "Part of a network of reactions for the thermal atomic layer deposition of NiSi2 on itself. The slab was cut from the crystal at rev-vdW-DF2's lattice (a = 5.437 Å), and is 10.9 Å thick, with its lowest 50% of atoms held and Si outermost. In rev-vdW-DF2 it had the lowest surface energy of 18 endings of 9 low-index faces that aren't polar, each in its smallest cell, at chemical potentials midway between those of the film's equilibria with its two neighbouring solids. In rev-vdW-DF2's tests of this slab with Cl, CO and an adatom, a finer k-mesh than the energies' moved an energy of adsorption by up to 0.02 eV (2.5%), a wider cell (where the site was the same) by 0.009 eV (1.1%), and more held layers by 0.01 eV (1.2%), where the percentages are of those energies' mean size.", "method": "Plane-wave PAW DFT. rev-vdW-DF2 made the structures and vibrations, from starts that learned potentials proposed, and r²SCAN+rVV10, optB88-vdW and RPBE are single points on those structures. optB88-vdW is close kin to rev-vdW-DF2, so their agreement shows little, and RPBE has no dispersion, so it binds large fragments too weakly. A star marks what is adsorbed. Each fragment is alone in its cell on a clean face, where a film that grows is crowded and rough. Energies are electronic, with no zero-point energy unless they say so. The slab is Ni36Si72, with its lowest 54 atoms held, in a cell of 1.15 nm² by 27.5 Å, with a dipole correction. Its k-mesh is 2×2 shifted for structures and 3×3 shifted for energies, which are extrapolated from a Gaussian smearing of 0.2 eV. Each energy had a search for lower electronic states. rev-vdW-DF2's also tested for a magnet, and the other methods have spin only where it found one. Free molecules and solids were relaxed in rev-vdW-DF2 too, in cells and meshes of their own, and each method has one cutoff for them and the slab. Atoms count as bonded within 1.22 times the sum of their covalent radii plus 0.1 Å, and hollows of different stacking aren't told apart. Wavenumbers are with the slab held still, so by the reduced mass the stretch of a bond to one of its atoms is too low, by up to about half where that atom is much the lighter.", "search": "The learned potential PET-MAD relaxed 64 starts, which were made by bringing the free molecule down onto the face, and as that could put its centre on the slab, 48 more that were docked. It then tried 32 changes to the lowest. Another learned potential relaxed 96 more starts. DFT relaxed 2 of the proposed structures.", "known_errors": ["Against 9 binding energies of H, O and small molecules on Ru, Rh and Ir, derived from measurements, the mean absolute error was 0.33 eV (29% of the mean size) in rev-vdW-DF2, 0.49 (43%) in r²SCAN+rVV10, 0.33 (29%) in optB88-vdW and 0.29 (25%) in RPBE. In rev-vdW-DF2, all of them were too strong. RPBE's error is mostly that of NH₃ and two alkanes, which it binds too weakly or not at all. In rev-vdW-DF2, 7 differences between them of over 0.2 eV (0.61 on average) were 25% off, and 100% had the right sign. So rev-vdW-DF2 missed our pass mark (0.2 eV and 25%, with differences under 50% off and 85% right in sign). Trends between faces are barely tested. No measured case had a halogen, a precursor or a large ligand, or was on Mo or a compound.", "In all 26 whole reactions that were checked against tabulated enthalpies (of metal halides, carbonyls and RuO₄), all four methods put the way from the gaseous precursor to the film too far uphill, by a mean 1.6 to 1.9 eV a molecule (47% to 57% of the mean size). Their spread doesn't show this error, and how it's shared among the steps is unknown.", "A random 75 early fragments were searched again, about three times as hard and from another seed. In rev-vdW-DF2 that found a state over 0.1 eV lower (3% of a mean formation energy) in 6 of them, by at most 0.8 eV. The larger ones among them had had about 50 to 65 starts on PET-MAD, where later ones have 112."], "adsorption_energy_eV": {"reaction": "Ni(CH2CHCH2)2(g) → Ni(CH2CHCH2)2*", "rev-vdW-DF2": -2.9, "r²SCAN+rVV10": -3.17, "optB88-vdW": -2.99, "RPBE": -1.52, "range": "1.65 eV, 62% of their mean size (0.27 eV without RPBE)", "signs": "agree"}, "formation_energy_eV": {"reaction": "Ni(solid) + 6 CH4(g) → Ni(CH2CHCH2)2* + 7 H2(g)", "rev-vdW-DF2": 4.41, "r²SCAN+rVV10": 4.89, "optB88-vdW": 4.28, "RPBE": 6.24, "range": "1.96 eV, 40% of their mean size (0.61 eV without RPBE)", "signs": "agree"}, "desorption": {"about": "Whole, by detailed balance with an ideal gas, assuming that every collision sticks with no barrier, on 15 sites a nm². It may react sooner. The adsorbate's atoms vibrate harmonically on a rigid slab, with imaginary modes and those under 50 cm⁻¹ raised to that, which understates the entropy of what is loosely bound.", "°C": [200, 300, 400], "rev-vdW-DF2_zero_point_change_on_adsorbing_eV": 0.03, "free_energy_of_adsorption_at_10_Pa_eV": {"rev-vdW-DF2": [-1.48, -1.2, -0.92], "r²SCAN+rVV10": [-1.76, -1.48, -1.2], "optB88-vdW": [-1.57, -1.29, -1.01], "RPBE": [-0.11, 0.18, 0.46]}, "log10_rate_constant_per_s": {"rev-vdW-DF2": [-12.0, -6.8, -3.1], "r²SCAN+rVV10": [-14.9, -9.2, -5.2], "optB88-vdW": [-12.9, -7.6, -3.8], "RPBE": [2.7, 5.3, 7.2], "range": [17.6, 14.5, 12.4], "range_without_RPBE": [2.9, 2.4, 2.1]}}, "in_rev-vdW-DF2": {"bonded": "Ni to 1 Ni and 2 Si; C to 1 Si (×2)", "bonds_to_the_slab_Å": {"Ni1–Si(s)": [2.32, 2.34], "Ni1–Ni(s)": [2.54], "C7–Si(s)": [1.93], "C10–Si(s)": [1.92]}, "own_bonds_Å": {"Ni1–C2": 2.16, "Ni1–C5": 2.22, "C2–C5": 1.38, "C5–C7": 1.49, "Ni1–C13": 2.23, "C10–C13": 1.5, "Ni1–C15": 2.06, "C13–C15": 1.39}, "bader_charge_e": -1.21, "bader_charges_e": {"Ni1": 0.14, "C2": -0.13, "C5": -0.07, "C7": -0.6, "C10": -0.6, "C13": -0.07, "C15": -0.12}, "work_function_eV": {"clean": 4.74, "with_it": 4.19}, "d_band_centre_of_the_bonded_atoms_when_clean_eV": -2.67, "largest_move_of_a_slab_atom_Å": 0.2, "wavenumbers_cm-1": "69 92 98 115 141 166 178 190 204 258 298 362 381 387 403 524 548 654 687 694 717 859 884 890 896 915 920 1014 1036 1075 1096 1166 1172 1237 1247 1357 1375 1379 1390 1492 1513 2902 2909 2970 2978 3008 3021 3040 3041 3098 3102", "poses_and_their_eV_above_it_on_the_structures_mesh": [["Ni to 1 Ni and 2 Si; C to 1 Si (×2)", 0.0], ["Ni to 1 Ni and 1 Si; C to 1 Si (×2)", 0.2]], "structure_Å": "Ni1 0.00 0.00 1.55; C2 -0.55 -1.79 2.64; H3 0.22 -1.78 3.42; H4 -0.58 -2.70 2.04; C5 -1.65 -0.96 2.70; H6 -1.71 -0.20 3.48; C7 -2.92 -1.22 1.95; H8 -3.43 -2.12 2.33; H9 -3.62 -0.38 2.06; C10 2.78 1.76 1.92; H11 2.44 2.77 2.21; H12 3.80 1.62 2.32; C13 1.89 0.70 2.51; H14 2.37 -0.27 2.64; C15 0.73 0.97 3.22; H16 0.38 2.01 3.29; H17 0.41 0.31 4.03; Ni(s) -0.82 -0.43 -0.81; Si(s) 1.10 -1.44 0.10; Si(s) -0.75 1.72 0.16; Si(s) -2.74 -1.48 0.04; Si(s) 2.99 1.79 0.01"}, "run_times": ["a search for a fragment's poses with the learned potential PET-MAD (125 atoms): 778 s on 16 vCPUs (AMD EPYC).", "relaxations with a learned potential, and not DFT (125 atoms): 19 s on one shared H100.", "rev-vdW-DF2 relaxation of a slab, 3 runs (108 to 125 atoms): 33 to 220 s each on 16 vCPUs (AMD EPYC).", "rev-vdW-DF2 single point on a slab, with a search for lower electronic states, 3 runs (108 to 125 atoms): 26 to 305 s each on 16 vCPUs (AMD EPYC).", "r²SCAN+rVV10 single point on a slab, with a search for lower electronic states, 2 runs (108 to 125 atoms): 128 to 277 s each on 16 vCPUs (AMD EPYC).", "optB88-vdW single point on a slab, with a search for lower electronic states, 2 runs (108 to 125 atoms): 47 to 68 s each on 16 vCPUs (AMD EPYC).", "RPBE single point on a slab, with a search for lower electronic states, 2 runs (108 to 125 atoms): 45 to 80 s each on 16 vCPUs (AMD EPYC).", "rev-vdW-DF2 force constants of an adsorbate by finite differences in the DFT code, 3 runs (125 atoms): 464 to 628 s each on 16 vCPUs (AMD EPYC)."]}